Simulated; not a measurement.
{"formula": "Pb2(VO)3(SeO3)5", "space_group": "Pnma", "property": "the band gap in LAK, TASK, mTASK or HLE17, semilocal stand-ins for a hybrid", "method": {"name": "a meta-GGA made for gaps, starting from the crystal as relaxed in r²SCAN+U (U = 1 eV on V)", "program": "VASP 6.6.1", "settings": {"functional": "LAK"}, "run_in": "LAK", "in_general": "Each meta-GGA is self-consistent on the ground state's structure and magnetic order, without spin–orbit coupling. Against measured gaps, our mean signed errors for s–p semiconductors and for insulators over 4.5 eV were: TASK +0.1 and −0.5 eV, mTASK +0.4 and +0.5, LAK −0.2 and −2.4, HLE17 −0.3 and −1.7, and r²SCAN −0.6 and −2.5. All were low for oxides with empty d shells, and TASK averaged −0.7 in oxides and fluorides. VASP gives the levels, and our own scripts find the band edges. Any check in GPAW calls Libxc through a wrapper of our own for LAK and HLE17, and makes some of its PAW files afresh."}, "values": {"band_gap_in_LAK_in_eV": 2.04, "excess_of_the_least_direct_gap_over_the_band_gap_in_LAK_in_eV": 0}, "structure": {"cell": {"a": 17.003, "b": 10.741, "c": 9.064}, "sites": [["Pb", "4c", 0.1908, 0.25, 0.1215], ["Pb", "4c", 0.2824, 0.25, 0.6416], ["V", "4c", 0.4776, 0.25, 0.5206], ["V", "8d", 0.1575, 0.5068, 0.4697], ["Se", "4c", 0.0616, 0.25, 0.601], ["Se", "8d", 0.0462, 0.0195, 0.1831], ["Se", "8d", 0.1862, 0.5205, 0.824], ["O", "4c", 0.04, 0.25, 0.7796], ["O", "4c", 0.4292, 0.25, 0.3681], ["O", "8d", 0.0573, 0.1159, 0.0324], ["O", "8d", 0.085, 0.6012, 0.4588], ["O", "8d", 0.0901, 0.6127, 0.1169], ["O", "8d", 0.1211, 0.0855, 0.2825], ["O", "8d", 0.1298, 0.1299, 0.603], ["O", "8d", 0.215, 0.5656, 0.649], ["O", "8d", 0.2423, 0.6227, 0.919], ["O", "8d", 0.2492, 0.6014, 0.3612]], "relaxed_in": "r²SCAN+U (U = 1 eV on V)", "starting_structure": "a measured one from the Crystallography Open Database"}, "notes_on_the_results": {"notes": ["Band gap in LAK, by VASP, on the structure and in the magnetic order that r²SCAN+U gave: 2.04 eV, direct, at Γ. It has no U, but was started by a run in r²SCAN with one, in the ground state's filling of the d orbitals, and kept that filling.", "Band gap in r²SCAN+U itself, by our DFT code in the ground state: 2.36 eV, direct, at Γ.", "Moments within atomic spheres in LAK: V 0.72 μB (r²SCAN+U has 0.72)."]}, "run_times": {"this_calculation": ["VASP, LAK ground state and band-edge search, including its r²SCAN+U start (112 atoms, 8 k-points, spin-polarised): 15 h on 60 vCPUs (Intel Xeon)."]}}